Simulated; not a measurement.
{"formula": "In4GeSb2Te", "space_group": "I-42m", "property": "surface energy and band edges", "of": {"face": "(1 1 0)", "terminations": ["In, with 2 Sb at 0.20 Å beneath it as cut", "In2GeTe, with In at 2.08 Å beneath it as cut"]}, "method": {"name": "r²SCAN+rVV10 on a slab", "program": "dft"}, "notes": ["The cut breaks 3.4 In–Sb (2.82 Å), 1.7 In–Ge (2.61 Å) and 1.7 In–Te (2.94 Å) bonds per nm², for the two new faces together.", "The slab's two sides differ, so its energy and stress are their means, and any pair of numbers is in the order of the terminations.", "The slab is bare and stoichiometric. A learned potential (PET-OMat) chose its cut.", "The values leave out spin–orbit coupling.", "The remaining notes are on the crystal's structure and ground state.", "Without spin–orbit coupling, a narrow gap in r²SCAN+rVV10 of a compound of Sb, Te, Hg or Tl can be too wide as well as too narrow.", "With spin–orbit coupling a gap in r²SCAN+rVV10 is usually too narrow, so it needn't be nearer the real one than the gap without."], "caution": "Some of these results are doubtful; see the notes after them.", "structure": {"cell": {"a": 6.442, "c": 12.903}, "sites": [["In", "8i", 0.2283, 0.2283, 0.1225], ["Ge", "2a", 0, 0, 0], ["Sb", "4d", 0, 0.5, 0.25], ["Te", "2b", 0, 0, 0.5]], "relaxed_in": "r²SCAN+rVV10", "starting_structure": "a calculated one from the Materials Project", "slab": {"atoms": 40, "thickness_A": 22.8, "surface_cell": {"a": 7.9, "b": 7.9, "gamma": 109.6}}}, "values": {"mean_surface_energy_J_per_m2": null, "ionisation_energy_eV": null, "electron_affinity_eV": null}, "ground_state": {"method": "r²SCAN+rVV10", "program": "dft", "energy_above_hull_meV_per_atom": 6, "magnetic_order": "none"}, "notes_on_the_results": {"notes": ["As cut, the slab seems to have an electric field inside, from a polar cut or from charge that passes between its sides, and it wasn't relaxed. Another termination of this face needn't have one. Such a field tilts a slab's levels, and makes its energy depend on its thickness. So its figures are unreliable, and none is given as a value."], "on_the_method": {"known_error": "None applies, since it gives no value."}}, "run_times": {"this_property": ["The learned potential PET-OMat, first guess at the structure, which DFT may not use (8 atoms): 12 s on 4 vCPUs (Intel Xeon).", "The learned potential PET-OMat, screening and relaxations of candidate slabs, 3 runs (at most 128 atoms): from 37 s (1 face) to 11 min (13 faces) on 16 vCPUs (Intel Xeon), summing to 13 min.", "r²SCAN+rVV10 single point, 22 runs: from 19 s (16 atoms, 25 k-points, cell with vacuum) to 1.8 min (40 atoms, 49 k-points, cell with vacuum) on 16 vCPUs (AMD EPYC), summing to 18 min.", "r²SCAN+rVV10 single point, 4 runs: from 20 s (8 atoms, 128 k-points) to 48 s (16 atoms, 60 k-points) on 4 vCPUs (AMD EPYC), summing to 1.9 min.", "r²SCAN+rVV10 relaxation in a fixed cell, 8 runs (cell with vacuum): from 26 s (16 atoms, 16 k-points, 5 steps) to 3.8 min (32 atoms, 8 k-points, 20 steps) on 16 vCPUs (AMD EPYC), summing to 15 min.", "r²SCAN+rVV10 single point with band energies, 4 runs (cell with vacuum): from 59 s (24 atoms, 25 k-points, bands at 13 k-points) to 3.2 min (64 atoms, 10 k-points, bands at 14 k-points) on 16 vCPUs (AMD EPYC), summing to 8.5 min.", "r²SCAN+rVV10 single point with band energies (8 atoms, 75 k-points, bands at 1 k-point): 12 s on 4 vCPUs (AMD EPYC).", "HSE06 single point with band energies, 3 runs (8 atoms, 75 k-points): from 45 s (bands at 3 k-points) to 46 s (bands at 2 k-points) on 16 vCPUs (AMD EPYC), summing to 2.3 min.", "HSE06 single point, 3 runs (cell with vacuum): from 5.2 min (16 atoms, 9 k-points) to 38 min (32 atoms, 6 k-points) on 16 vCPUs (AMD EPYC), summing to 56 min.", "HSE06 single point (48 atoms, 6 k-points, cell with vacuum): 2.5 h on 32 vCPUs (AMD EPYC).", "Together these used 110 vCPU-hours.", "These runs were for 6 cuts of its faces together."]}}